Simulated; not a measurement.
{"material": "AlN with B on 16.7% of the cation sites, with the dopants in quasi-random arrangement 2, stress-free", "series": ["AlN with 8 B on cation sites, in a cell of 48 formula units, stress-free: the dopants' arrangement changes", "AlN with 8 X on cation sites, in a cell of 48 formula units, with the dopants in quasi-random arrangement 2, stress-free: the element X changes", "AlN with n B on cation sites, in a cell of 48 formula units, with the dopants in quasi-random arrangement 2, stress-free: the number n changes"], "method": "Plane-wave PAW DFT in our DFT code, with static nuclei, in a neutral periodic cell of 48 formula units, Al40B8N48. Structures were searched with the learned potential PET-MAD, which also proposed the steps, and relaxed on r²SCAN+rVV10's forces at the k-point (¼, ¼, ¼). Values in r²SCAN, PBEsol and LDA are each relaxed again in that functional, on its own lattice, and HSE06's are single points on the r²SCAN+rVV10 structures. Energies, gaps and charges are taken on four k-points that include Γ, after a search for lower electronic states, which also tries spin in the main method, and in the others if the gap is narrow. A gap is between the last filled and the first empty level there, a defect's included. The smooth cutoff is centred at 570 eV, or 510 eV in HSE06. The cell's size and c/a are free, and it keeps its hexagonal shape. The cations are in one fixed quasi-random arrangement. Coordinations are Hoppe's effective ones, with their weighted bond lengths. The dopants' and vacancies' sites aren't searched again in the reversed state, so it can differ in energy. Uniform reversal is a climbing elastic band on which the columns of atoms along c are held in step. The atoms are otherwise free. A barrier is its top over the starting state. That top wasn't tested for a second unstable direction, so a lower way may lie beside it. The polarisation is half the charge that a reversal moves along c, by Berry phases. Those phases, and the images' and the reversed state's energies, are at (¼, ¼, ¼). The steepest slope is the field along c at which the band's own path would run downhill throughout. Nothing is relaxed in a field, so it only estimates the intrinsic coercive field. Real films switch by nuclei and moving walls, at lower fields. The free path holds no atoms, and its barrier depends on the cell's size. It was searched with PET-MAD, on which its way between the saddles rests. The other methods have only the saddle that is highest in the main one.", "known_errors": ["The checks against measurements give mean differences, for r²SCAN+rVV10 unless another method is named. Our marks were set beforehand. A value's is in brackets, and changes between compositions or stresses have to be within 50% of their size, with 80% going the right way.", "The polarisation, against the remanent one of AlScN, AlBN, AlYN, AlGdN, GaScN and ZnMgO films: 7% off on 15 values (mark 10%); the changes are 37% off; 6 of 6 go the right way. This met our marks.", "The steepest slope of a uniform reversal's energy against its polarisation, in stress-free cells, against alloy films' coercive fields: 4.0 times as large on 9 values (mark 50%). This missed our marks. In clamped AlScN it's 6 times. Films switch by nuclei and moving walls.", "That slope's relative changes, against those of coercive fields: the changes are 39% off; 12 of 14 go the right way. This met our marks.", "Barriers have no measured values. Other dopants weren't checked, nor the effects of vacancies.", "VASP's r²SCAN+rVV10 differs by 1% on 6 barriers (of 228 meV per formula unit on average).", "In undoped crystals, on 24 barriers (of 409 meV per formula unit on average), the differences from the RPA are 3% for r²SCAN+rVV10, 4% for r²SCAN, 8% for PBEsol, 4% for LDA and 2% for HSE06.", "The free path is searched twice, the second time harder, and the lower sound one is kept. ", "Our DFT code warns that the Berry phases' mesh is coarse, but 2×2×4 k-points changed 7 polarisations by 0.2% at most.", "Another quasi-random arrangement of the dopants changed 12 uniform barriers by 4% on average, and 19 meV per formula unit at most."], "starting_state": {"r²SCAN+rVV10": {"a_A": 3.021, "c_A": 4.84, "c_over_a": 1.602, "mean_u": 0.3809, "least_and_most_buckling_of_a_column_A": [0.5, 0.81], "volume_per_cation_site_A3": 19.12, "by_element": {"Al": {"coordination": 4.0, "bond_A": 1.876, "bader_charge_e": 2.5}, "B": {"bond_A": 1.644, "bader_charge_e": 2.19}, "N": {"coordination": 3.7, "bond_A": 1.813, "bader_charge_e": -2.45}}}, "gap_eV": {"r²SCAN+rVV10": 5.02, "HSE06": 5.78}}, "uniform_reversal": {"by the layered hexagonal structure": {"motion": "Each buckled layer flattens, and buckles the other way.", "polarisation_uC_per_cm2": {"r²SCAN+rVV10": 144.0, "r²SCAN": 143.5, "PBEsol": 143.0, "LDA": 145.2}, "steepest_slope_as_a_field_there_and_back_MV_per_cm": {"r²SCAN+rVV10": [33.1, 32.8], "r²SCAN": [33.2, 33.0], "PBEsol": [31.6, 30.8], "LDA": [32.8, 32.0]}, "r²SCAN+rVV10": {"anions'_mean_travel_against_the_cations_A": 1.157, "effective_charge_of_an_anion_over_that_travel_e": -2.97, "images": {"charge_switched_uC_per_cm2": [0.0, 2.6, 12.2, 30.0, 59.2, 98.2, 135.5, 191.2, 232.8, 260.6, 276.6, 285.0, 288.1], "largest_force_left_eV_per_A": 0.04}}, "top": {"r²SCAN+rVV10": {"a_A": 3.14, "c_A": 4.401, "c_over_a": 1.402, "mean_u": 0.4934, "least_and_most_buckling_of_a_column_A": [0.01, 0.04], "volume_per_cation_site_A3": 18.79, "by_element": {"Al": {"coordination": 4.0, "bond_A": 1.898, "bader_charge_e": 2.52}, "B": {"coordination": 3.0, "bond_A": 1.543, "bader_charge_e": 2.25}, "N": {"coordination": 3.1, "bond_A": 1.764, "bader_charge_e": -2.47}}}, "gap_eV": {"r²SCAN+rVV10": 3.52, "HSE06": 4.26}}}}, "r²SCAN+rVV10_structure_at_the_top_by_the_layered_hexagonal_structure": {"cell_A": [[9.419, 0.0, 0.0], [0.0, 10.876, 0.0], [0.0, 0.0, 8.803]], "fractional_positions": {"Al": "0.9996 0.9979 0.9626; 0.1722 0.2651 0.9709; 0.9962 0.1607 0.2153; 0.1784 0.4160 0.2302; 0.0041 0.9982 0.4788; 0.1726 0.2384 0.4712; 0.9955 0.1676 0.7266; 0.1714 0.4182 0.7139; 0.0064 0.5041 0.9794; 0.1806 0.7345 0.9763; 0.9974 0.6774 0.2173; 0.1708 0.9176 0.2030; 0.0017 0.5012 0.4660; 0.1739 0.7568 0.4676; 0.0004 0.6673 0.7277; 0.1758 0.9169 0.7402; 0.3433 0.1751 0.1813; 0.4982 0.2420 0.4694; 0.3491 0.1667 0.7623; 0.5027 0.4080 0.7152; 0.3439 0.6565 0.2391; 0.5018 0.9128 0.2010; 0.3411 0.4931 0.4777; 0.4962 0.7597 0.4672; 0.3411 0.6637 0.7048; 0.4967 0.9196 0.7385; 0.6581 0.0109 0.9715; 0.8190 0.2505 0.9795; 0.6581 0.1750 0.2199; 0.8267 0.4181 0.2174; 0.6575 0.0033 0.4668; 0.8287 0.2469 0.4620; 0.8286 0.4121 0.7282; 0.6529 0.5018 0.9710; 0.8219 0.7600 0.9629; 0.6625 0.6695 0.2311; 0.6649 0.4972 0.4783; 0.8336 0.7558 0.4816; 0.6623 0.6691 0.7133; 0.8275 0.9269 0.7217", "B": "0.3325 0.9527 0.9750; 0.4920 0.2730 0.9773; 0.4974 0.4159 0.2366; 0.3350 0.0050 0.4692; 0.3482 0.4946 0.9701; 0.4974 0.7306 0.9761; 0.6578 0.1676 0.7194; 0.8295 0.9162 0.2173", "N": "0.9770 0.9844 0.2168; 0.1660 0.2458 0.2093; 0.9982 0.1657 0.4698; 0.1679 0.4095 0.4617; 0.0093 0.9989 0.7182; 0.1720 0.2494 0.7258; 0.9995 0.1702 0.9648; 0.1957 0.4413 0.9767; 0.0001 0.5044 0.2181; 0.1769 0.7456 0.2142; 0.0026 0.6738 0.4662; 0.1940 0.9310 0.4608; 0.0000 0.4968 0.7206; 0.1730 0.7487 0.7231; 0.9951 0.6726 0.9721; 0.1730 0.9055 0.9759; 0.3421 0.0053 0.1444; 0.4927 0.2785 0.2422; 0.3327 0.1389 0.4670; 0.5061 0.4094 0.4958; 0.3363 0.0014 0.7902; 0.5231 0.2339 0.7032; 0.3566 0.2114 0.9700; 0.4834 0.4133 0.9517; 0.3614 0.4869 0.2380; 0.4988 0.7529 0.2465; 0.3319 0.6631 0.4675; 0.4731 0.9366 0.4634; 0.3359 0.4982 0.6999; 0.5021 0.7581 0.6873; 0.3631 0.6450 0.9700; 0.4826 0.8724 0.9695; 0.6862 0.9873 0.2036; 0.8344 0.2509 0.2106; 0.6661 0.1635 0.4364; 0.8338 0.4154 0.4682; 0.6554 0.0267 0.7292; 0.8046 0.2357 0.7245; 0.6289 0.1879 0.9981; 0.8317 0.4211 0.9708; 0.6424 0.4907 0.2148; 0.8296 0.7755 0.2141; 0.6714 0.6657 0.4630; 0.8266 0.9224 0.4928; 0.6667 0.5032 0.7276; 0.8305 0.7511 0.7237; 0.6428 0.6760 0.9748; 0.8255 0.9273 0.9386"}}, "run_times": ["one route's r²SCAN+rVV10 relaxations and elastic bands in our DFT code, with starts and steps from PET-MAD (96 atoms): 1,351 s on 8 vCPUs (Intel Xeon).", "a search for paths with PET-MAD, and its r²SCAN+rVV10 saddles in our DFT code, 2 runs (96 atoms): 3,763 to 9,933 s each on 16 vCPUs (Intel Xeon).", "r²SCAN+rVV10 single points in our DFT code, with a search for lower electronic states and Bader charges (96 atoms): 576 s on 8 vCPUs (Intel Xeon).", "the phases, bands and saddle relaxed again in r²SCAN, in our DFT code, with steps from PET-MAD (96 atoms): 991 s on 8 vCPUs (Intel Xeon).", "r²SCAN single points in our DFT code, with a search for lower electronic states (96 atoms): 165 s on 8 vCPUs (Intel Xeon).", "the phases, bands and saddle relaxed again in PBEsol, in our DFT code, with steps from PET-MAD (96 atoms): 627 s on 8 vCPUs (Intel Xeon).", "PBEsol single points in our DFT code, with a search for lower electronic states (96 atoms): 179 s on 8 vCPUs (Intel Xeon).", "the phases, bands and saddle relaxed again in LDA, in our DFT code, with steps from PET-MAD (96 atoms): 829 s on 8 vCPUs (Intel Xeon).", "LDA single points in our DFT code, with a search for lower electronic states (96 atoms): 141 s on 8 vCPUs (Intel Xeon).", "HSE06 single points in our DFT code, with a search for lower electronic states (96 atoms): 617 s on 16 vCPUs (Intel Xeon).", "r²SCAN+rVV10 single points in our DFT code, with a search for lower electronic states and Berry phases (96 atoms): 290 s on 8 vCPUs (Intel Xeon).", "r²SCAN single points in our DFT code, with a search for lower electronic states and Berry phases (96 atoms): 296 s on 8 vCPUs (Intel Xeon).", "PBEsol single points in our DFT code, with a search for lower electronic states and Berry phases (96 atoms): 143 s on 8 vCPUs (Intel Xeon).", "LDA single points in our DFT code, with a search for lower electronic states and Berry phases (96 atoms): 78 s on 8 vCPUs (Intel Xeon)."]}